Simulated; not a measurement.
{"material": "amorphous Ge₂₆Se₆₁S₁₃", "nominal_atomic_percent": {"Ge": 26.0, "S": 13.0, "Se": 61.0}, "how_its_cells_were_made": "A learned potential (a NEP) cooled 6 melts of about 100 atoms (starting temperature 1200 K) at 0.7 K/ps, under 0.3 GPa, and another, PET-MAD, annealed them. VASP, in r²SCAN+rVV10 without spin, then relaxed each glass's atoms and volume at 0 K. The melts were cooled under a load, which was chosen to bring six trial glasses near their measured densities. So fast a quench leaves more disorder than a real glass has, and the composition may really crystallise or unmix.", "cells": 6, "density": {"method": "The volume that VASP's r²SCAN+rVV10 gave after the learned potential's quench.", "known_error": "It was about 4% under the measured density in 32 chalcogenide glasses and films.", "g_per_cm3": 3.89}, "thermal_conductivity": {"method": "Calculated by the harmonic theory of Allen and Feldman, in r²SCAN+rVV10 without spin, by our plane-wave PAW DFT code. That relaxed each cell's atoms again at its volume, to 0.003 eV/Å, and found its force constants by perturbation theory, at 300 eV and Γ. They were interpolated to 4×4×4 wavevectors, with the long-ranged forces of the Born charges. A mode's diffusivity sums its couplings to the others by the heat flux, and we gave that sum's delta function a Gaussian's standard deviation of 0.43 to 0.44 meV, which is four spacings of the lower half of the modes. The modes have Bose–Einstein statistics, and the structure is frozen at every temperature. Anharmonicity, the long free paths of sound waves, any electrons' heat and a film's interfaces are left out.", "known_error": "It usually reads low, and it failed its check on changes. For about 35 chalcogenide glasses and films at room temperature, it gave a median of about 0.75 of the measured value, and 0.6 to 1.15 for eight in ten. Most bulk selenides read about 0.7, as did Ge₂Sb₂Te₅, the best-measured film, while one laboratory's films and two Te-rich glasses mostly read high. It followed the changes among bulk Ge–Ga–Se glasses, but among like tellurides it did worse than assuming none. Other temperatures are unchecked, and many such glasses soften or crystallise below 600 K.", "numerical_tests": "In tests on about ten chalcogenide cells, another k-point moved the value at 300 K by up to 4%, and the recommended 500 eV by about 1% at most. Leaving out the Born charges' forces lowered it by 2 to 6%. VASP's force constants, with our own sum, gave 7% more in one cell. Twice the atoms moved GeSe₂'s by −1 ± 3%.", "at_300_k_w_per_m_k": 0.134, "its_standard_error_over_the_cells": 0.003, "by_cell_at_300_k_w_per_m_k": {"1": 0.129, "2": 0.144, "3": 0.132, "4": 0.131, "5": 0.126, "6": 0.141}, "thermal_diffusivity_at_300_k_mm2_per_s": 0.106, "by_temperature_w_per_m_k": {"100 K": 0.119, "150 K": 0.127, "200 K": 0.131, "250 K": 0.133, "300 K": 0.134, "400 K": 0.135, "500 K": 0.136, "600 K": 0.136}}, "minimum_thermal_conductivity": {"method": "Cahill and Pohl's formula, for comparison, with the speeds of sound from Voigt's averages of VASP's r²SCAN+rVV10 elastic constants. For those a learned potential proposed how the ions follow a strain.", "known_error": "It reads high. For about 35 chalcogenides, the value at 300 K was a median 1.3 times the measured one, and 1.1 to 2.1 for eight in ten. Such cells' Young's moduli average about 14% under the measured ones, so the speeds are probably a little low.", "longitudinal_and_transverse_speeds_km_per_s": [2.14, 1.17], "at_300_k_w_per_m_k": 0.25, "at_high_temperature_w_per_m_k": 0.26}, "thermodynamics": {"method": "Our harmonic sums over the same r²SCAN+rVV10 modes of our DFT code, at constant volume.", "known_error": "They weren't checked against measurements. They leave out anharmonicity, expansion, the glass transition and the configurational entropy.", "heat_capacity_j_per_g_k": {"100 K": 0.224, "150 K": 0.274, "200 K": 0.301, "250 K": 0.317, "300 K": 0.326, "400 K": 0.336, "500 K": 0.341, "600 K": 0.344}, "vibrational_entropy_at_300_k_j_per_k_and_mole_of_atoms": 38.7, "zero_point_energy_mev_per_atom": 30.9}, "vibrations": {"method": "Our sums over the same harmonic r²SCAN+rVV10 modes and Allen–Feldman diffusivities of our DFT code, with the cells pooled. A participation ratio is 1 where all atoms share a mode's energy equally.", "known_error": "They weren't checked against measurements. In four cells of various glasses, VASP's wavenumbers agreed within about 5 cm⁻¹ (root mean square). So small a cell describes the lowest band poorly, and overstates a localised mode's participation ratio.", "columns": ["per cent of the modes", "their mean diffusivity in mm²/s", "per cent of the conductivity at 300 K", "their mean participation ratio at Γ", "per cent of the infrared intensity at Γ, by the Born charges of every cell"], "by_wavenumber_per_cm": {"0 to 50": [14.6, 0.3, 44.6, 0.43, 0.7], "50 to 100": [23.2, 0.148, 34.6, 0.42, 3.4], "100 to 150": [16.8, 0.069, 11.5, 0.32, 5.5], "150 to 200": [6.3, 0.02, 1.2, 0.11, 4.3], "200 to 250": [9.8, 0.014, 1.3, 0.1, 16.4], "250 to 300": [16.9, 0.034, 5.1, 0.17, 32.0], "300 to 350": [5.2, 0.017, 0.7, 0.09, 13.7], "350 to 400": [5.7, 0.018, 0.8, 0.04, 19.8], "400 to 450": [1.3, 0.004, 0.0, 0.03, 3.8], "450 to 500": [0.1, 0.001, 0.0, 0.02, 0.4]}}, "dielectric_response": {"method": "Perturbation theory in r²SCAN+rVV10 by our DFT code, on one shifted k-point, with the ions' part from the harmonic modes at Γ. One soft mode can dominate that part in a cell, so these are medians over every cell.", "known_error": "These weren't checked against measurements, and defect levels in a quenched cell's gap can inflate them. In 99 chalcogenide cells the electronic constant was a median 6% above that of a method in VASP, and the static one 9%. In cell 3, the program warned that the k-points may be too few for this response.", "electronic_dielectric_constant": 5.84, "static_dielectric_constant": 7.93, "mean_born_charges_e": {"Ge": 2.4, "S": -1.35, "Se": -0.74}}, "run_times": ["r²SCAN+rVV10 relaxation, perturbation theory with a field and Allen–Feldman sums in our DFT code, 6 runs (100 atoms): 897 to 1,176 s each on 16 vCPUs (AMD EPYC)."]}